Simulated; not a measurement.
{"formula": "MnCO3", "space_group": "R-3c", "property": "magnetic ordering temperature, exchange couplings and magnons", "method": {"name": "r²SCAN+U (U = 1.7 eV on Mn) fit to collinear orders' energies, with a classical Monte Carlo", "program": "The DFT code and UppASD 6.0.2", "known_error": "On oxides and fluorides with a U it was mostly too low, and came within a quarter of the measured ordering temperature for 7 of 9 in our first test but only 1 of 11 in a second, where it gave 0.1 to 2 times the measured one, and it was far too high for a ferromagnetic iodide."}, "notes": ["The couplings are from the energies of collinear orders, with the relaxed crystal held. 12 runs were made, in cells of up to 20 atoms. The k-meshes have 48 to 108 points.", "The magnons are from linear spin-wave theory without anisotropy.", "The Curie–Weiss temperature is much rougher than an ordering temperature, and can have the wrong sign where couplings compete.", "A coupling's neighbours are the number of such pairs that an atom of its first site has, on average.", "With the same couplings, quantum spins S would have mean-field and Curie–Weiss temperatures (S + 1)/S times as large as these classical ones.", "With a U the couplings and magnons may still be too strong. Classical spins order too low, which can hide that in the temperature.", "The remaining notes are on the crystal's structure and ground state.", "In our tests on oxides of divalent Mn or Ni, the gap in r²SCAN with a U was mostly too narrow, by up to 1.8 eV.", "r²SCAN+U can choose the wrong magnetic order, or give one to a crystal that really has none."], "structure": {"cell": {"a": 4.788, "c": 15.629}, "sites": [["Mn", "6b", 0, 0, 0], ["C", "6a", 0, 0, 0.25], ["O", "18e", 0.2686, 0, 0.25]], "relaxed_in": "r²SCAN+U (U = 1.7 eV on Mn)", "starting_structure": "a measured one from the Crystallography Open Database"}, "values": {"neel_temperature_K": 27, "mean_field_temperature_K": 37, "curie_weiss_temperature_K": -49, "model_keeps_the_order": true, "magnon_bandwidth_meV": 4.4, "fastest_magnon_speed_km_per_s": 1.7, "slowest_magnon_speed_km_per_s": 1.3, "mean_spins_with_what_they_induce_μB": {"Mn": 5.0}, "chief_couplings": [{"pair": "Mn–Mn", "distance_Å": 3.8, "neighbours": 6, "spins": "opposed", "J_meV": -1.62}, {"pair": "Mn–Mn", "distance_Å": 4.79, "neighbours": 6, "spins": "parallel", "J_meV": -0.27}, {"pair": "Mn–Mn", "distance_Å": 5.9, "neighbours": 6, "spins": "parallel", "J_meV": 0.01}, {"pair": "Mn–Mn", "distance_Å": 6.11, "neighbours": 6, "spins": "opposed", "J_meV": -0.23}, {"pair": "Mn–Mn", "distance_Å": 7.6, "neighbours": 6, "spins": "parallel", "J_meV": -0.01}]}, "measured": ["The measured magnetic order is antiferromagnetic, slightly canted, at low temperature (quoted by Kikkawa et al., arXiv:2107.08161, 2021).", "The measured Néel temperature is 34.3 K, by adiabatic calorimetry, on natural crystals (Robie et al., American Mineralogist, 1984).", "A real order can be non-collinear, or repeat over a longer distance than any of the few arrangements that are calculated.", "Measured: Curie-Weiss temperature -40 K.", "Measured: Curie-Weiss temperature -64.5 K.", "Measured: Néel temperature 31.5 K (rhodochrosite).", "Measured: Néel temperature 32.4 K (canted, weak ferromagnet)."], "ground_state": {"method": "r²SCAN+U", "program": "dft", "energy_above_hull_meV_per_atom": 0, "magnetic_order": "antiferromagnetic"}, "notes_on_the_results": {"notes": ["They are fitted to E = −Σ J e·e over pairs of unit vectors, so a positive J favours parallel spins. There are 5 couplings, out to 7.6 Å, which take in those of longer bonds. The fit misses the energies by 0.00 meV per spin, where those energies span 11 meV per spin.", "All of one atom's couplings add up to: Mn +9.46 meV. In such a sum each counts as positive where it favours this order. In the model, parallel spins lie 11 meV per spin above this order, with the structure held.", "In the model this order is stable against every small turn, so no spiral, canting or other order lies lower."]}, "run_times": {"this_property": ["r²SCAN+U single point, 10 runs (spin-polarised): from 7 s (10 atoms, 108 k-points) to 40 s (20 atoms, 50 k-points) on 4 vCPUs (AMD EPYC), summing to 3.5 min.", "r²SCAN+U single point, 2 runs (20 atoms, spin-polarised): 10 s (50 k-points) and 10 s (48 k-points) on 16 vCPUs (AMD EPYC).", "UppASD, classical Heisenberg Monte Carlo temperature scan with the model's ground state and spin waves (2 spins and 30 couplings per cell, supercells of some thousands of spins): 27 s on 16 vCPUs (AMD EPYC).", "Together these used 27 vCPU-minutes."]}}